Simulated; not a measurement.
{"formula": "HfTiFe2", "space_group": "P4/mmm", "property": "Mössbauer parameters", "of": {"nucleus": "57Fe"}, "method": {"name": "r²SCAN", "program": "dft", "known_error": "In our tests its isomer shifts missed 37 measured ones by 0.07 mm/s on average, and its splittings were typically a quarter off, but far more in FeSi, FeP and FeSe and where d orbitals are nearly degenerate."}, "notes": ["The parameters are for atoms at rest. Velocities are for the γ ray of 14.41 keV. The splitting has the sign of eQVzz, for the excited level's tabulated quadrupole moment Q of +160 mb (Stone, IAEA, INDC(NDS)-0833, 2021).", "The isomer shift is against α-iron, at room temperature, from the density at the nucleus by a straight line that is fitted to the measured shifts of 37 sites.", "Spin–orbit coupling is left out, which can move the gradients at and beside Hf. In our tests it moved some heavy elements' by next to nothing, and Bi's in Bi₂Se₃ by over half.", "The remaining notes are on the crystal's structure and ground state.", "r²SCAN puts the magnetic metals Cr, Fe and Co too low in energy beside many of their compounds, so one that has been made can seem unstable, most of all where that element is among its competing phases."], "structure": {"cell": {"a": 3.034, "c": 6.071}, "sites": [["Hf", "1a", 0, 0, 0], ["Ti", "1b", 0, 0, 0.5], ["Fe", "2h", 0.5, 0.5, 0.2634]], "relaxed_in": "r²SCAN", "starting_structure": "a calculated one from the Alexandria database"}, "values": {"sites": {"Fe": {"isomer_shift_mm_per_s": -0.21, "quadrupole_splitting_mm_per_s": -0.01}}}, "ground_state": {"method": "r²SCAN", "program": "dft", "energy_above_hull_meV_per_atom": 69, "magnetic_order": "none"}, "notes_on_the_results": {"notes": ["At Fe, a coarser mesh of k-points changes the quadrupole splitting by 0.01 mm/s.", "So its gradient, in 10²¹ V/m², isn't given as a value: Vzz = −0.039 along c (towards a neighbouring Fe) and η = 0.", "By Löwdin's projections, Fe's d orbitals hold 6.98 electrons, and dxy + dx²−y² − (dxz + dyz)/2 − dz² is −0.01, with z along the axis of Vzz. These counts move charge from anions to cations, so they compare only between sites with like neighbours, and to about 0.03 electron. A positive imbalance makes Vzz more positive, but uneven p orbitals, which aren't counted, often outweigh it."]}, "run_times": {"this_property": ["r²SCAN single point with electric field gradients (4 atoms, 17,576 k-points): 23 s on 16 vCPUs (AMD EPYC).", "r²SCAN single point with electric field gradients (4 atoms, 7,056 k-points): 39 s on 4 vCPUs (Intel Xeon).", "r²SCAN single point (4 atoms, 3,872 k-points): 22 s on 4 vCPUs (AMD EPYC).", "Together these used 10 vCPU-minutes."]}}